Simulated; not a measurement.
{"formula": "HfNb3O6", "space_group": "R-3", "property": "point defect", "of": {"defect": "Nb vacancy"}, "method": {"name": "r²SCAN supercell at one k-point, searched from several starting structures in PBEsol, corrected for its size, and set against HSE06's band edges", "program": "VASP 6.6.1, with our DFT code for the band edges and the permittivity, and pydefect 0.10.1 for the correction", "known_error": "This sort of defect wasn't checked systematically, but donors' levels deeper than 0.1 eV were 0.4 eV from measured ones on average, and anion vacancies' 0.6 eV; formation energies were 0.5 eV off for Schottky and Frenkel pairs, nearly all in halides, and a like calculation of neutral oxygen vacancies was 0.8 eV off."}, "notes": ["Charges from +3 to −3 were calculated, in a supercell of 80 atoms whose images lie 10.6 Å apart. There, at one k-point, VASP relaxed 20 defect structures with PBEsol, and then, with r²SCAN, the best at each charge that the defect held. A relaxation stops, often at its first step in the second functional, once it is predicted to gain under 4 meV more in the first or 8 meV in the second, and that gain is counted. One that runs out of steps may have up to 50 meV left. The size correction (after Kumagai and Oba) uses a static permittivity of 12.9 to 13.1 by axis.", "Two or more of the vacancy's holes can bond the anions around it in many ways, and the search began from few of those. In our tests on cations' vacancies a wider one lowered some states by over 1 eV, and changed the stable charges of 25 of 38, mostly by adding a positive one low in the gap. So at the charges that hold that many holes the energy may be too high, and a stable charge or a level may be missing or wrong.", "O₂ is taken as no richer than at 1000 K and 1 bar, and all else is at 0 K.", "The remaining notes are on the crystal's structure and ground state.", "The gap in r²SCAN is typically 20 to 30% too narrow, by our tests."], "caution": "Some of these results are doubtful; see the notes after them.", "structure": {"cell": {"a": 8.152, "c": 14.552}, "sites": [["Hf", "6c", 0, 0, 0.2246], ["Nb", "18f", 0.0212, 0.21, 0.4226], ["O", "18f", 0.0222, 0.204, 0.6726], ["O", "18f", 0.0818, 0.5044, 0.8305]], "relaxed_in": "r²SCAN", "starting_structure": "a guess, made by putting other elements into another crystal's structure, and relaxing or resizing it with learned potentials"}, "values": {"host_band_gap_eV": 2.0, "stable_charges": [1, 0, -1, -2, -3], "further_charges_may_be_stable": true, "transition_levels": [{"charges": "+1/0", "above_valence_band_eV": 0.52, "below_conduction_band_eV": 1.49}, {"charges": "0/-1", "above_valence_band_eV": 0.91, "below_conduction_band_eV": 1.09}, {"charges": "-1/-2", "above_valence_band_eV": 1.4, "below_conduction_band_eV": 0.6}, {"charges": "-2/-3", "above_valence_band_eV": 1.8, "below_conduction_band_eV": 0.2}], "formation_energy_with_fermi_level_at_valence_band_top_eV": {"+1": 2.93, "0": 3.44, "-1": 4.36, "-2": 5.76, "-3": 7.56}, "formation_energy_with_fermi_level_in_mid_gap_eV": 3.35, "growth_for_these_energies": {"favours_the_defect": "most", "chemical_potentials_from_elements_at_0_K_eV": {"Nb": -0.78}, "in_equilibrium_with": ["solid HfO₂ from the Materials Project", "solid NbO₂ from the Materials Project"]}, "opposite_growth": {"chemical_potentials_from_elements_at_0_K_eV": {"Nb": -0.21}, "in_equilibrium_with": ["solid HfO₂ from the Materials Project", "solid NbO from the Materials Project"], "adds_to_formation_energy_eV": 0.56}, "unpaired_electrons": {"+1": 0, "0": 1, "-1": 2, "-2": 1, "-3": 0}, "capture_of_a_carrier": {"charge_before": 0, "captures": "electron", "zero_phonon_line_eV": 1.09, "relaxation_energy_eV": 0.48, "mean_phonon_energy_meV": 62, "huang_rhys_factor": 7.8, "classical_barrier_to_nonradiative_capture_eV": 0.19, "emission_peak_if_radiative_eV": 0.61, "emission_width_at_300_K_eV": 0.45}}, "ground_state": {"method": "r²SCAN", "program": "our DFT code", "energy_above_hull_meV_per_atom": 0, "magnetic_order": "none"}, "notes_on_the_results": {"notes": ["Aligned by the mean electrostatic potential, HSE06's valence-band top lies 0.35 eV below r²SCAN's, and its conduction-band bottom 0.37 eV above r²SCAN's, whose gap is 1.29 eV with the supercell's settings. These values leave out spin–orbit coupling, which hardly changes the ground state's gap. Unless it is said below, a deep level stays put while those edges move, so its depth changes by that edge's shift.", "At a charge of +1, its 5 nearest O (at first 2.04 to 2.30 Å away) move about 0.05 Å outwards. At a charge of 0, with one unpaired electron and 69% of the atoms' spin on two Nb, its 5 nearest O (at first 2.04 to 2.30 Å away) move about 0.05 Å outwards. At a charge of −1, with two unpaired electrons and 83% of the atoms' spin on four Nb, its 5 nearest O (at first 2.04 to 2.30 Å away) move about 0.1 Å outwards. At a charge of −2, with one unpaired electron and 46% of the atoms' spin on one Nb, its 5 nearest O (at first 2.04 to 2.30 Å away) move by up to 0.2 Å outwards. At a charge of −3, its 5 nearest O (at first 2.04 to 2.30 Å away) move by up to 0.3 Å outwards.", "At a charge of 0 the defect can capture an electron from the conduction-band bottom, which frees 1.09 eV. The atoms then move, by 1.8 amu^½ Å in mass-weighted distance, and give 0.48 eV to phonons, so the emission peaks at 0.61 eV. Of that relaxation, 0.13 eV is the correction for the cell's size, mostly for the ions' polarisation beyond it. The motion and its forces are only those within the cell. By the forces that set off that motion, the phonons' mean energy is 62 meV, and so the Huang–Rhys factor is 7.8. That makes the band 0.41 eV wide at half its height in the cold, and 0.45 eV at 300 K. The two states' parabolas cross 0.19 eV up, which is the classical barrier to capture without light. Any error in HSE06's gap passes into these energies. Stiff modes rule the phonons' mean energy, so the Huang–Rhys factor is a lower bound. The electron is taken from its band's edge, though by this method it first traps itself in this crystal, by perhaps 0.27 eV, which would lower the zero-phonon line by as much. In our tests in GaN, this method's emission peaks were 0.15 to 0.9 eV too low.", "So near the conduction-band bottom, and at so high a charge, (−2/−3) may not lie in the gap at all, given the error of the correction for the cell's size.", "The size correction reaches 1.6 eV, so the energy at a charge of −3 is less sure. The level (−2/−3) lies inside r²SCAN's own conduction band, and would leave the gap if it moved with that edge to HSE06's. By this method, the last electron at a charge of −3 is bound hardly more deeply, if at all, than one that traps itself in the perfect crystal, which gains perhaps 0.27 eV with its self-interaction avoided. So it may belong or pass to the host, and that charge may not be stable. Each charge's spin was chosen in PBEsol, at a k-point that splits degenerate levels, so a higher one may be the true one."]}, "run_times": {"this_property": ["Our DFT code, r²SCAN single point (20 atoms, 50 k-points): 10 s on 4 vCPUs (Intel Xeon).", "Our DFT code, HSE06 single point with band energies (20 atoms, 4×4×4 k-mesh, bands at 1 k-point): 80 s on 16 vCPUs (Intel Xeon).", "Our DFT code, r²SCAN single point with band energies (20 atoms, 81 k-points, bands at 4 k-points): 19 s on 4 vCPUs (Intel Xeon).", "Our DFT code, r²SCAN DFPT Γ-point phonons, permittivity and Born charges with their ground state (20 atoms, 80 k-points, 6×6×6 k-mesh for the field's response in a reduced basis): 13 min on 16 vCPUs (Intel Xeon).", "pydefect, finite-size charge corrections, 24 runs: 2 to 4 s each on 4 vCPUs, summing to 62 s.", "Its runs, timed or not, include those on the perfect crystal, and any on an element, but not those behind its hull of competing phases."]}}